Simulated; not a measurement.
{"property": "hyperfine couplings of a paramagnetic defect, as ESR and ENDOR would see them", "host": "β-Si₃N₄", "formula": "Si3N4", "defect": "an interstitial C", "symbol": "C_i", "charge": -1, "spin_S": "1/2", "method": "Every coupling is calculated by DFT, and not measured, in the plane-wave PAW program VASP 6.6.1 (a patched build), with the tensors as in Szász, Hornos, Marsman and Gali (Phys. Rev. B 88, 075202). Each is under its method's name: the screened hybrid HSE06; DD-PBE0, an unscreened hybrid with a share of 1/ε∞ = 0.248 of exact exchange (with ε∞ from r²SCAN in our DFT code); the meta-GGA r²SCAN; or the GGA PBEsol. With less exact exchange a trapped carrier tends to spread further. The cell has 168 sites, on r²SCAN's lattice from our DFT code, with the Γ point alone, a cutoff of 400 eV and the PAW files C, N and Si_GW. The starting structure and the spin came from an earlier search over sites, shapes and spins, in r²SCAN and HSE06 in our DFT code. HSE06 relaxed it at that spin, aiming at forces under 0.05 eV/Å. Each method was then made self-consistent at that one structure and spin, from HSE06's orbitals. The contact term includes VASP's perturbative term for the core's polarisation at C and N, which VASP finds with a GGA's potential in every method. It leaves out the frozen core's polarisation at Si. The calculation is scalar-relativistic, with no spin–orbit coupling, and so has no g shift and no orbital term. It has no vibrations either. Nuclear spins, moments and abundances are from EasySpin's table, after Stone (IAEA INDC(NDS)-0658 and 0650).", "lab_check": "For nuclei other than transition-metal guests' own, the method passed its check against 73 measured couplings of 45 centres: HSE06's median error in a coupling's size was 7%, with 65 within 30%. DD-PBE0's was 7%, r²SCAN's 10% and PBEsol's 19%. HSE06's median error in 16 measured quadrupole couplings' sizes was 8%, and 58 of 71 centres had the point group of their source's model. Signs weren't checked, and many of the measured values were read from abstracts or from others' tables. Another 8 measured centres have no finished calculation.", "known_error": "In tests in HSE06 on a few centres, the largest coupling of the atom with the most spin changed by up to 7% in a cell twice as large (5 centres, in SiC, AlN, Si₃N₄ and HfO₂), by up to 3% with a higher cutoff and finer grids (9 centres), and by under 1% when relaxed further (10). In the first two of those tests, weaker couplings changed by up to 11% and 6%. All of those were at the Γ point. For five more centres in smaller cells of InGaZnO₄, In₂O₃ and ZnO, three of them at a mean-value point, the higher cutoff and finer grids changed none by over 4%. In narrower gaps the spin reaches further, and the errors are larger: for Se⁺ in Si, in PBEsol, 512 sites on a mesh changed the nearest Si's coupling by about 20%, and a weaker one by over a factor of two. Each PAW file was tested on a few small radicals or free ions, against all-electron X2C in PySCF in the same functional, with the coupling's operator by our own code. Each isotope below has VASP's error in a for the worst test with s-like spin, and for the worst with pure p or d spin, whose a comes from polarisation alone, where there was such a test. Those errors are percentages of the all-electron HSE06 value, and a positive one lies on the side away from zero. With p or d spin, much of r²SCAN's and PBEsol's difference from HSE06 in a is this error in the core's treatment, so b and the atoms' spins compare the functionals more fairly. The field gradients weren't tested in that way. Quadrupole couplings of B, Zn, Ga, Ge and In may be somewhat off. Searching 47 defects again, with three times the random moves, found a state that was over 0.1 eV lower at 5 of their 154 stable charges (3%), all in oxides.", "definitions": "Couplings are for H = S·A·I, with the state's whole spin S, and include the sign of the isotope's magnetic moment. The isotropic part a is the contact term. The axial part b is half of the dipolar principal value of largest size, so an axial tensor has a + 2b along its axis and a − b across it. At g = 2, 28.0 MHz splits a line by 1 mT. Vzz is the electric field gradient's principal value of largest size, and η is |Vxx − Vyy|/|Vzz|. In the methods other than HSE06, b and Vzz are from the principal values whose axes lie nearest to HSE06's. An atom's spin is the net spin, in electrons, of all the space that is nearer to it than to any other atom, so a vacancy's is shared among its neighbours. The parts by angular momentum are those within its PAW sphere, which misses much of a diffuse orbital and can take in some of a neighbour's. Places are in Å from the defect's middle. They and the axes are in the Cartesian frame of the primitive cell below. A small v is a vacancy.", "notes": ["The added C has taken a site of N, and the atom between the sites is the N that it ousted."], "structure_in_HSE06": {"in_words": "One N lies between the sites, with 1 C at 1.47 Å and 1 Si at 1.90 Å. One C lies 0.35 Å from a 3-fold site of N, with 1 N at 1.47 Å and 3 Si at 1.84 to 1.85 Å. Those two atoms are 1.47 Å apart.", "atoms_as_element_x_y_z_spin": ["N 0.73 0.10 0.00 0.80", "C -0.73 -0.10 0.00 0.03", "Si -0.86 -1.93 0.00 0.00", "Si -1.12 0.85 -1.54 0.03", "Si -1.12 0.85 1.54 0.03", "Si 1.05 1.97 0.00 -0.01"]}, "spin_on_all_atoms_by_element": {"HSE06": {"C": 0.03, "N": 0.91, "Si": 0.06}, "DD-PBE0": {"C": 0.03, "N": 0.91, "Si": 0.06}, "r²SCAN": {"C": 0.03, "N": 0.91, "Si": 0.07}, "PBEsol": {"C": 0.04, "N": 0.88, "Si": 0.08}}, "isotopes": {"¹⁴N": {"I": "1", "γ/2π_MHz/T": 3.078, "Q_barn": 0.02044, "natural_abundance_percent": 99.632, "tests_on_radicals": {"with s-like spin": {"all_electron_a_in_HSE06_MHz": 127, "VASP's_error_percent": {"HSE06": 2, "r²SCAN": 13, "PBEsol": 5}}, "with pure p spin": {"all_electron_a_in_HSE06_MHz": 26.2, "VASP's_error_percent": {"HSE06": 6, "r²SCAN": 67, "PBEsol": 22}}, "VASP's_error_in_b_in_HSE06_percent": 3}}, "¹³C": {"I": "1/2", "γ/2π_MHz/T": 10.708, "natural_abundance_percent": 1.07, "tests_on_radicals": {"with s-like spin": {"all_electron_a_in_HSE06_MHz": 288, "VASP's_error_percent": {"HSE06": 1, "r²SCAN": 9, "PBEsol": 5}}, "with pure p spin": {"all_electron_a_in_HSE06_MHz": 83.2, "VASP's_error_percent": {"HSE06": 5, "r²SCAN": 40, "PBEsol": 19}}, "VASP's_error_in_b_in_HSE06_percent": 3}}, "²⁹Si": {"I": "1/2", "γ/2π_MHz/T": -8.465, "natural_abundance_percent": 4.6832, "tests_on_radicals": {"with s-like spin": {"all_electron_a_in_HSE06_MHz": -416, "VASP's_error_percent": {"HSE06": 1, "r²SCAN": -5, "PBEsol": 2}}, "with pure p spin": {"all_electron_a_in_HSE06_MHz": -145, "VASP's_error_percent": {"HSE06": 3, "r²SCAN": -15, "PBEsol": 8}}, "VASP's_error_in_b_in_HSE06_percent": -1}}}, "about_the_shells": "No symmetry was imposed on the runs. The approximate point group has those of the crystal's operations that keep the nearby atoms within 0.07 Å (0.2 Å in a flexible network, if its bonds match), and the main spins and their couplings within 15%, in HSE06 or on a mesh if one was run. Spins and tensors are averaged over it, since the supercell and its k-point often have less symmetry than the defect. Where they split like nuclei by more than that, the group found is too low. A shell is the nuclei of one element that lie about as far from the defect's middle and whose principal values match within about 5% of the largest, by symmetry or by chance. Its values are their mean, and its place, neighbours and axis are those of one of them. Only the defect's own atoms, those with the most spin and the most strongly coupled are given, and none that lies nearly as close to the defect's image in the next cell. The values are for one frozen structure, whose spin can be gathered on fewer atoms than ESR finds. A real centre that hops or tunnels between like distortions shows their average, and one on another of the host's sites may differ.", "approximate_point_group": "Cs", "shells": [{"nucleus": "¹⁴N", "count": 1, "role": "the defect's own and the one with the most spin in HSE06", "place_Å": "0.73 0.10 0.00", "neighbours": "1 C at 1.47 Å and 1 Si at 1.90 Å", "spin_on_each_atom": {"HSE06": 0.805, "DD-PBE0": 0.805, "r²SCAN": 0.795, "PBEsol": 0.739}, "spin_in_its_sphere_in_HSE06": {"s": 0.019, "p": 0.529}, "isotropic_a_MHz": {"HSE06": 25.9, "DD-PBE0": 25.6, "r²SCAN": 50.9, "PBEsol": 17.9}, "core's_part_of_a_in_HSE06_MHz": -39.8, "axial_b_MHz": {"HSE06": 39.5, "DD-PBE0": 39.6, "r²SCAN": 39.8, "PBEsol": 35.9}, "principal_values_in_HSE06_MHz": [105, -14.5, -12.8], "axis_of_b_in_HSE06": "0.00 0.00 1.00", "quadrupole_coupling_eQVzz/h_MHz": {"HSE06": -5.21, "DD-PBE0": -5.22, "r²SCAN": -5.2, "PBEsol": -4.77}, "η_in_HSE06": 0.25}, {"nucleus": "¹³C", "count": 1, "role": "the defect's own", "place_Å": "-0.73 -0.10 0.00", "from_the_nearest_atom_with_the_most_spin_Å": 1.47, "neighbours": "1 N at 1.47 Å and 3 Si at 1.84 to 1.85 Å", "spin_on_each_atom": {"HSE06": 0.028, "DD-PBE0": 0.028, "r²SCAN": 0.026, "PBEsol": 0.041}, "spin_in_its_sphere_in_HSE06": {"s": -0.003, "p": -0.002}, "isotropic_a_MHz": {"HSE06": -19.8, "DD-PBE0": -19.7, "r²SCAN": -14.8, "PBEsol": -16.2}, "core's_part_of_a_in_HSE06_MHz": -0.34, "axial_b_MHz": {"HSE06": -2.6, "DD-PBE0": -2.6, "r²SCAN": -2.47, "PBEsol": -2.98}, "principal_values_in_HSE06_MHz": [-25.0, -19.2, -15.1], "axis_of_b_in_HSE06": "-0.15 0.99 0.00"}, {"nucleus": "²⁹Si", "count": 2, "place_Å": "-1.12 0.85 1.54", "from_the_nearest_atom_with_the_most_spin_Å": 2.52, "neighbours": "3 N at 1.72 to 1.74 Å and 1 C at 1.85 Å", "spin_on_each_atom": {"HSE06": 0.03, "DD-PBE0": 0.03, "r²SCAN": 0.031, "PBEsol": 0.033}, "spin_in_its_sphere_in_HSE06": {"s": 0.011, "p": 0.012, "d": 0.002}, "isotropic_a_MHz": {"HSE06": -98.3, "DD-PBE0": -98.4, "r²SCAN": -103, "PBEsol": -104}, "axial_b_MHz": {"HSE06": -4.98, "DD-PBE0": -4.99, "r²SCAN": -5.09, "PBEsol": -5.14}, "principal_values_in_HSE06_MHz": [-108, -93.7, -92.9], "axis_of_b_in_HSE06": "-0.02 0.61 0.79"}, {"nucleus": "²⁹Si", "count": 1, "place_Å": "1.05 1.97 0.00", "from_the_nearest_atom_with_the_most_spin_Å": 1.9, "neighbours": "5 N at 1.76 to 1.94 Å", "spin_on_each_atom": {"HSE06": -0.007, "DD-PBE0": -0.007, "r²SCAN": -0.009, "PBEsol": -0.005}, "spin_in_its_sphere_in_HSE06": {"s": -0.003, "p": -0.007, "d": -0.001}, "isotropic_a_MHz": {"HSE06": 23.4, "DD-PBE0": 23.3, "r²SCAN": 24.3, "PBEsol": 23.2}, "axial_b_MHz": {"HSE06": 0.28, "DD-PBE0": 0.28, "r²SCAN": 0.42, "PBEsol": 0.27}, "principal_values_in_HSE06_MHz": [23.9, 23.3, 22.8]}, {"nucleus": "¹⁴N", "count": 2, "place_Å": "0.21 1.94 1.57", "from_the_nearest_atom_with_the_most_spin_Å": 2.48, "neighbours": "3 Si at 1.69 to 1.78 Å", "spin_on_each_atom": {"HSE06": 0.032, "DD-PBE0": 0.032, "r²SCAN": 0.036, "PBEsol": 0.041}, "spin_in_its_sphere_in_HSE06": {"s": 0.001, "p": 0.022}, "isotropic_a_MHz": {"HSE06": 1.85, "DD-PBE0": 1.84, "r²SCAN": 2.52, "PBEsol": 1.22}, "core's_part_of_a_in_HSE06_MHz": -1.78, "axial_b_MHz": {"HSE06": 2.03, "DD-PBE0": 2.03, "r²SCAN": 2.28, "PBEsol": 2.35}, "principal_values_in_HSE06_MHz": [5.91, -0.26, -0.11], "axis_of_b_in_HSE06": "-0.47 0.84 0.27", "quadrupole_coupling_eQVzz/h_MHz": {"HSE06": -2.18, "DD-PBE0": -2.18, "r²SCAN": -2.12, "PBEsol": -1.95}, "η_in_HSE06": 0.07}, {"nucleus": "²⁹Si", "count": 2, "place_Å": "-1.09 0.79 4.39", "from_the_nearest_atom_with_the_most_spin_Å": 4.8, "neighbours": "4 N at 1.73 to 1.74 Å", "spin_on_each_atom": {"HSE06": 0.001, "DD-PBE0": 0.001, "r²SCAN": 0.001, "PBEsol": 0.002}, "isotropic_a_MHz": {"HSE06": -2.74, "DD-PBE0": -2.73, "r²SCAN": -3.17, "PBEsol": -3.57}, "axial_b_MHz": {"HSE06": -0.26, "DD-PBE0": -0.26, "r²SCAN": -0.28, "PBEsol": -0.29}, "principal_values_in_HSE06_MHz": [-3.25, -2.57, -2.39], "axis_of_b_in_HSE06": "-0.27 0.58 0.77"}, {"nucleus": "¹⁴N", "count": 2, "place_Å": "-1.08 -0.17 -2.95", "from_the_nearest_atom_with_the_most_spin_Å": 3.47, "neighbours": "3 Si at 1.73 to 1.74 Å", "spin_on_each_atom": {"HSE06": 0.006, "DD-PBE0": 0.006, "r²SCAN": 0.007, "PBEsol": 0.008}, "spin_in_its_sphere_in_HSE06": {"s": 0.001, "p": 0.003}, "isotropic_a_MHz": {"HSE06": 2.58, "DD-PBE0": 2.57, "r²SCAN": 2.94, "PBEsol": 3.11}, "core's_part_of_a_in_HSE06_MHz": -0.22, "axial_b_MHz": {"HSE06": 0.31, "DD-PBE0": 0.31, "r²SCAN": 0.35, "PBEsol": 0.39}, "principal_values_in_HSE06_MHz": [3.2, 2.36, 2.19], "axis_of_b_in_HSE06": "-0.36 0.08 0.93", "quadrupole_coupling_eQVzz/h_MHz": {"HSE06": -2.27, "DD-PBE0": -2.28, "r²SCAN": -2.21, "PBEsol": -2.13}, "η_in_HSE06": 0.11}], "agreement_between_methods": {"about": "Each is against HSE06. The overlap is 1 − Σ|s − s′|/Σ(|s| + |s′|) over all atoms, and is 1 where their spins are the same. The counts and the mean are over the shells above that have a principal value of 5 MHz or more in HSE06, and the mean is of the changes' sizes, in the principal value whose axis lies nearest to that of HSE06's largest. DD-PBE0 has nearly HSE06's share of exact exchange in this host, so their agreement is little test.", "DD-PBE0": {"overlap_of_the_atoms'_spins": 1.0, "shells_with_the_same_sign_of_a": "5 of 5", "same_strongest_shell": true, "mean_change_in_the_largest_principal_value_percent": 0}, "r²SCAN": {"overlap_of_the_atoms'_spins": 0.99, "shells_with_the_same_sign_of_a": "5 of 5", "same_strongest_shell": false, "mean_change_in_the_largest_principal_value_percent": 15}, "PBEsol": {"overlap_of_the_atoms'_spins": 0.93, "shells_with_the_same_sign_of_a": "5 of 5", "same_strongest_shell": true, "mean_change_in_the_largest_principal_value_percent": 7}}, "host_crystal": {"space_group": "P6_3/m", "primitive_cell_Å": ["0.0000 0.0000 -2.9061", "3.8027 -6.5865 0.0000", "-7.6055 0.0000 0.0000"], "supercell_matrix": [[0, 2, 1], [0, 1, -1], [-4, -1, 0]], "nearest_image_Å": 13.2}, "run_times": ["a rough start in PBEsol or PBEsol+U, an HSE06 relaxation, and the couplings in HSE06 and then in the three other methods, in VASP (169 atoms): 4,166 s on 16 vCPUs (Intel Xeon)."]}